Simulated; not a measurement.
{"formula": "SrAl4O7", "space_group": "Pmn2_1", "property": "Bader charges", "method": {"name": "r²SCAN, with Bader's analysis of the density", "program": "our DFT code", "known_error": "In our tests on over 100 crystals, our DFT code's and VASP's mean charges of an element differed by 0.01 e in the median, and by about 0.3 e at most, in perchlorates, where our DFT code's match a calculation with all the electrons."}, "notes": ["Sites are numbered by element in the order of the structure's list, and are given only where an element's atoms differ by 0.05 e or more.", "A Bader charge is not an oxidation state: in a salt it's usually smaller, and in an alloy it also counts how the atoms share the space.", "Our own script averages the atoms' charges, and gives any maximum of the density on a bond between two like atoms of a non-metal or metalloid to those atoms.", "The remaining notes are on the crystal's structure and ground state.", "The gap in r²SCAN is typically 20 to 30% too narrow, by our tests."], "values": {"mean_charges_e": {"Sr": 1.71, "Al": 2.56, "O": -1.71}, "charges_of_unlike_sites_e": {"O1": -1.68, "O2": -1.7, "O3": -1.7, "O4": -1.74}, "mean_basin_volumes_Å3": {"Sr": 20.5, "Al": 3.5, "O": 17.9}}, "structure": {"cell": {"a": 12.759, "b": 5.13, "c": 4.879}, "sites": [["Sr", "2a", 0, 0.1382, 0], ["Al", "4b", 0.1186, 0.6739, 0.4429], ["Al", "4b", 0.249, 0.1751, 0.4315], ["O", "2a", 0, 0.794, 0.327], ["O", "4b", 0.1312, 0.7431, 0.7907], ["O", "4b", 0.1349, 0.3459, 0.3608], ["O", "4b", 0.2235, 0.8589, 0.2882]], "relaxed_in": "r²SCAN", "starting_structure": "a calculated one from the Alexandria database"}, "ground_state": {"method": "r²SCAN", "program": "our DFT code", "energy_above_hull_meV_per_atom": 81, "magnetic_order": "none"}, "notes_on_the_results": {"notes": ["The remaining notes are on the crystal's structure and ground state.", "Another structure of this formula, a measured one (COD 9007445) in space group C2/c, lies 68 meV per atom below the crystal."]}, "run_times": {"this_property": ["Our DFT code, r²SCAN single point with Bader charges (24 atoms, 120 k-points): 40 s on 4 vCPUs (AMD EPYC)."]}}